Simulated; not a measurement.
{"formula": "La12GeSi6", "space_group": "Im-3", "property": "orbital make-up of the electronic states", "method": {"name": "r²SCAN, with Löwdin's projections of the states", "program": "our DFT code", "known_error": "In our tests on 61 crystals, our DFT code and VASP agreed within 0.05 eV on a centre and 1 point on a share nine times in ten, but another choice of orbitals often changes a share by 10 to 60% of itself, and typically moves a centre by 0.1 eV, or by 0.3 for an early metal's d and 0.7 for a metal's p."}, "notes": ["Our DFT code projects the states on free atoms' orbitals, made orthogonal by Löwdin's method, and our own script averages over energy, so counts and shares are approximate.", "A shell's centre is the mean energy of the middle 80% of its filled states, over all its element's atoms, and its marks are the means around their 10% and 90% points. Its count includes its share of the bonds, so a formally empty shell has one too.", "Energies are from the Fermi level, and states are counted down to −12 eV, or −17 for La 5d, Ge 4s, Ge 4p and Si 3p. A shell may have gaps between its marks, so its centre is a mean and needn't be a level. Weight in a distant band can pull a mark far out, and the centre too.", "Densities of states are of both spins, and are converged to about 5%, except beside narrow peaks and in dips. Those at the Fermi level are averaged over about 0.1 eV, so beside a steep edge they take in its tail.", "The rest of the states lies in shells that aren't named, such as most elements' outer s, or in no orbital, as between the atoms. Most metals' empty p shells aren't projected on, so their neighbours' counts and shares take in part of that weight.", "The d shell of La is wide enough to take in part of the neighbours' states, so its weight in the filled states and at the Fermi level can be too high.", "The f shell of La is empty in the free atom, so its count is mixed in from other states, and its weight in the filled states and at the Fermi level depends much on the projection."], "structure": {"cell": {"a": 10.445}, "sites": [["La", "24g", 0, 0.1885, 0.2949], ["Ge", "2a", 0, 0, 0], ["Si", "12e", 0.112, 0, 0.5]], "relaxed_in": "r²SCAN", "starting_structure": "a calculated one from the Alexandria database"}, "values": {"filled_shells": {"La 5d": {"electrons_per_atom": 2.2, "centre_eV": -1.58, "lower_mark_eV": -4.9, "upper_mark_eV": -0.4}, "La 4f": {"electrons_per_atom": 0.1, "centre_eV": -1.46, "lower_mark_eV": -3.9, "upper_mark_eV": -0.3}, "Ge 4s": {"electrons_per_atom": 1.5, "centre_eV": -7.85, "lower_mark_eV": -7.9, "upper_mark_eV": -7.3}, "Ge 4p": {"electrons_per_atom": 3.2, "centre_eV": -1.65, "lower_mark_eV": -2.6, "upper_mark_eV": -1.0}, "Si 3p": {"electrons_per_atom": 2.8, "centre_eV": -2.33, "lower_mark_eV": -4.5, "upper_mark_eV": -1.1}}, "states_at_the_fermi_level_per_eV_per_atom": 0.65, "mean_states_per_eV_per_atom_in_ranges_from_the_fermi_level": {"−1.5 to 0 eV": 0.73, "−0.3 to 0 eV": 0.38, "0 to 0.3 eV": 1.15, "0 to 1.5 eV": 1.43}, "shares_at_the_fermi_level_percent": {"La 5d": 82, "La 4f": 7, "Si 3p": 4, "the rest": 6}, "states_at_the_fermi_level_per_eV_per_atom_of_its_element": {"La 5d": 0.84, "La 4f": 0.071, "Ge 4s": 0.012, "Ge 4p": 0.03, "Si 3p": 0.083}}, "ground_state": {"method": "r²SCAN", "program": "our DFT code", "energy_above_hull_meV_per_atom": 88, "magnetic_order": "none"}, "notes_on_the_results": {"notes": ["Within 1.5 eV of the Fermi level the density of states, per eV and atom and averaged over about 0.1 eV, is highest (2.67) at the upper end of that range. Within 1.5 eV of the Fermi level it is lowest (0.34) at −0.25 eV."]}, "run_times": {"this_property": ["Our DFT code, r²SCAN single point with density of states (19 atoms, 5×5×5 k-mesh, 9×9×9 k-mesh for the density of states): 20 s on 16 vCPUs (AMD EPYC)."]}}